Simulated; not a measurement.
{"formula": "Ti2SnO6", "space_group": "P-31m", "property": "point defect", "of": {"defect": "Sn on Ti's site"}, "method": {"name": "r²SCAN supercell at one k-point, searched from several starting structures in PBEsol, corrected for its size, and set against HSE06's band edges", "program": "VASP 6.6.1, with our DFT code for the band edges and the permittivity, and pydefect 0.10.1 for the correction", "known_error": "This sort of defect wasn't checked systematically, but donors' levels deeper than 0.1 eV were 0.4 eV from measured ones on average, and anion vacancies' 0.6 eV; formation energies were 0.5 eV off for Schottky and Frenkel pairs, nearly all in halides, and a like calculation of neutral oxygen vacancies was 0.8 eV off."}, "notes": ["Charges from +2 to −2 were calculated, in a supercell of 72 atoms whose images lie 10.0 Å apart. There, at one mean-value k-point, away from Γ, VASP relaxed 15 defect structures with PBEsol, and then, with r²SCAN, the best at each charge that the defect held. A relaxation stops, often at its first step in the second functional, once it is predicted to gain under 4 meV more in the first or 8 meV in the second, and that gain is counted. One that runs out of steps may have up to 50 meV left. The size correction (after Kumagai and Oba) uses a static permittivity of 18 to 58 by axis.", "O₂ is taken as no richer than at 1000 K and 1 bar, and all else is at 0 K.", "An electron that might trap itself beside it wasn't sought. Only the nearest neighbours are listed, so longer bonds may be left out. In such a compound of Ti, HSE06's gap may be too wide as well as too narrow, and the levels' depths err with it. The edges' error also passes into the formation energies of charged states, and of those with a shallow or localised carrier.", "The remaining notes are on the crystal's structure and ground state.", "The gap in r²SCAN is typically 20 to 30% too narrow, by our tests."], "caution": "Some of these results are doubtful; see the notes after them.", "structure": {"cell": {"a": 5.012, "c": 4.449}, "sites": [["Ti", "2c", "1/3", "2/3", 0], ["Sn", "1b", 0, 0, 0.5], ["O", "6k", 0.3435, 0, 0.2356]], "relaxed_in": "r²SCAN", "starting_structure": "a calculated one from the Alexandria database"}, "values": {"host_band_gap_eV": 3.47, "stable_charges": [0], "transition_levels": [], "formation_energy_with_fermi_level_at_valence_band_top_eV": {"0": 0.67}, "formation_energy_with_fermi_level_in_mid_gap_eV": 0.67, "growth_for_these_energies": {"favours_the_defect": "most", "chemical_potentials_from_elements_at_0_K_eV": {"Sn": -3.41, "Ti": -7.78}, "in_equilibrium_with": ["the phases into which the crystal would decompose, in its place", "solid SnO₂ from the Materials Project", "solid TiO₂ from the Materials Project"]}}, "ground_state": {"method": "r²SCAN", "program": "our DFT code", "energy_above_hull_meV_per_atom": 45, "magnetic_order": "none"}, "notes_on_the_results": {"notes": ["Aligned by the mean electrostatic potential, HSE06's valence-band top lies 0.69 eV below r²SCAN's, and its conduction-band bottom 0.39 eV above r²SCAN's, whose gap is 2.39 eV with the supercell's settings. These values leave out spin–orbit coupling, which hardly changes the ground state's gap. Unless it is said below, a deep level stays put while those edges move, so its depth changes by that edge's shift.", "At a charge of 0, it has 6 O at 2.03 Å, where Ti had 6 O at 1.95 Å. At a charge of +1 the defect has the localised hole. 63% of its orbital is on one O, with 19% on another O nearby. The first O's bond to Ti, of 1.97 Å, lengthens by 0.15 Å, and its 2 bonds to Sn, of 2.03 to 2.06 Å, lengthen by 0.07 Å.", "These energies put the crystal 45 meV per atom above its competing phases of other formulas, so it is taken as level with them, which narrows the chemical potentials' range or fixes them.", "The following capture's numbers are only for information, and aren't settled, since the energy of one of its two charges isn't. At a charge of +1 the defect can capture an electron from the conduction-band bottom, which frees 2.92 eV. The atoms then move, by 2.3 amu^½ Å in mass-weighted distance, and give 0.98 eV to phonons, so the emission peaks at 1.94 eV. Of that relaxation, 0.31 eV is the correction for the cell's size, mostly for the ions' polarisation beyond it. The motion and its forces are only those within the cell. By the forces that set off that motion, the phonons' mean energy is 54 meV, and so the Huang–Rhys factor is 18. That makes the band 0.54 eV wide at half its height in the cold, and 0.61 eV at 300 K. The two states' parabolas cross 0.96 eV up, which is the classical barrier to capture without light. Any error in HSE06's gap passes into these energies.", "A hole traps itself beside it by 0.55 eV, and in the perfect crystal by 0.49 eV, so the defect hardly binds it, and the energy and levels at a charge of +1 aren't counted.", "These numbers aren't settled, and are only for information. With the Fermi level at the valence-band top, the formation energy came out at 2.31 eV at a charge of +2 and 0.12 eV at +1. A localised carrier's energy is from an orbital of the distorted cell without it, and moves with its band edge from r²SCAN to HSE06. Counted from the valence-band top, the runs put the level (+1/0) at 0.55 eV."]}, "run_times": {"this_property": ["Our DFT code, r²SCAN single point (9 atoms, 5×5×5 k-mesh): 5 s on 4 vCPUs (Intel Xeon 6975P-C).", "Our DFT code, HSE06 single point with band energies (9 atoms, 5×5×5 k-mesh, bands at 5 k-points): 22 s on 16 vCPUs (AMD EPYC).", "Our DFT code, r²SCAN single point with band energies (9 atoms, 252 k-points, bands at 4 k-points): 5 s on 4 vCPUs (Intel Xeon 6975P-C).", "Our DFT code, r²SCAN DFPT Γ-point phonons, permittivity and Born charges with their ground state (9 atoms, 150 k-points, further k-points of its own for the field's response): 42 s on 4 vCPUs (Intel Xeon 6975P-C).", "pydefect, finite-size charge corrections, 16 runs: 2 to 3 s each on 4 vCPUs, summing to 43 s.", "Its runs, timed or not, include those on the perfect crystal, and any on an element, but not those behind its hull of competing phases."]}}